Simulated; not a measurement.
{"formula": "LaNbO4", "space_group": "I4_1/a", "property": "Seebeck coefficient against doping and temperature", "of": {"carriers": "holes"}, "method": {"name": "Boltzmann equation at a constant relaxation time, on HSE06's bands with spin–orbit coupling, as our own script fitted them to its levels and r²SCAN's", "program": "The DFT code and BoltzTraP2 26.3.1"}, "notes": ["BoltzTraP2 interpolated the bands from 225 k-points that symmetry leaves distinct, and misses further points near the edges by about 1 meV.", "Each mass is that of one parabolic band with as many holes and the same conductivity or Seebeck coefficient.", "The values without an axis are for grains of all orientations side by side.", "While one sign of carrier conducts, the coefficient depends on how the relaxation time changes with energy, and not on its length. The second set of values has scattering in proportion to the density of states, which in doped crystals missed measurements by more, nearly always falling short, and sometimes had the wrong sign.", "Doping only moves the Fermi level in the static crystal's bands, which is crude at 10²¹ per cm³. Phonon drag and polarons are left out, and whether the crystal can be so doped or so heated isn't calculated.", "The remaining notes are on the crystal's structure and ground state.", "In a wide-gap oxide of Ti, V, Nb, Ta, Mo or W, the gap in r²SCAN is typically 0 to 15% below the measured edge of absorption, by our tests."], "caution": "Some of these results are doubtful; see the notes after them.", "values": {"net_doping_per_cm3": [1e+18, 1e+19, 1e+20, 1e+21], "seebeck_coefficient_microvolt_per_K": {"300 K": [772, 574, 376, 181], "600 K": [829, 631, 432, 234], "900 K": [862, 663, 465, 266]}, "seebeck_coefficient_with_scattering_by_density_of_states_microvolt_per_K": {"300 K": [731, 533, 336, 150], "600 K": [808, 609, 411, 216], "900 K": [850, 652, 454, 257]}, "seebeck_coefficient_by_axis_microvolt_per_K": {"a": {"300 K": [773, 575, 377, 182], "600 K": [830, 631, 433, 234], "900 K": [861, 663, 464, 266]}, "c": {"300 K": [769, 570, 372, 179], "600 K": [827, 628, 430, 232], "900 K": [865, 667, 468, 271]}}, "conductivity_over_relaxation_time_1e18_per_ohm_m_s": {"300 K": [0.0091, 0.09, 0.9, 8.4], "600 K": [0.0064, 0.064, 0.64, 6.0], "900 K": [0.0049, 0.049, 0.49, 4.7]}, "conductivity_over_relaxation_time_by_axis_1e18_per_ohm_m_s": {"a": {"300 K": [0.011, 0.11, 1.1, 11], "600 K": [0.0081, 0.081, 0.81, 7.6], "900 K": [0.0062, 0.062, 0.62, 5.9]}, "c": {"300 K": [0.0043, 0.043, 0.43, 3.9], "600 K": [0.003, 0.03, 0.3, 2.8], "900 K": [0.0023, 0.023, 0.23, 2.2]}}, "fermi_level_below_the_valence_band_top_eV": {"300 K": [-0.17, -0.12, -0.05, 0.01], "600 K": [-0.4, -0.28, -0.16, -0.04], "900 K": [-0.65, -0.47, -0.29, -0.11]}, "conductivity_mass_in_electron_masses": {"300 K": [3.1, 3.1, 3.1, 3.4], "600 K": [4.4, 4.4, 4.4, 4.7], "900 K": [5.7, 5.7, 5.8, 6.0]}, "seebeck_mass_in_electron_masses": {"300 K": [8.7, 8.7, 8.6, 8.1], "600 K": [6.7, 6.7, 6.7, 6.4], "900 K": [5.8, 5.8, 5.7, 5.6]}, "highest_power_factor_over_relaxation_time_1e10_W_per_m_K2_s": {"300 K": 27, "600 K": 33, "900 K": 33}, "doping_at_that_power_factor_per_cm3": {"300 K": 1e+21, "600 K": 1e+21, "900 K": 1e+21}, "seebeck_coefficient_at_that_power_factor_microvolt_per_K": {"300 K": 181, "600 K": 234, "900 K": 266}, "gap_of_these_bands_eV": 5.77}, "structure": {"origin_choice": 2, "cell": {"a": 5.406, "c": 11.625}, "sites": [["La", "4a", 0, 0.25, 0.125], ["Nb", "4b", 0, 0.25, 0.625], ["O", "16f", 0.1609, 0.0067, 0.7109]], "relaxed_in": "r²SCAN", "starting_structure": "a calculated one from the Materials Project"}, "ground_state": {"method": "r²SCAN", "program": "dft", "energy_above_hull_meV_per_atom": 0, "magnetic_order": "none"}, "notes_on_the_results": {"notes": ["The bands are r²SCAN's, corrected by a fit to HSE06's own levels at 40 k-points. Near the edges the fit misses a point that is left out of it by about 7 meV, on average.", "The bands have a gap of 5.77 eV, against a gap of 4.67 eV in r²SCAN with spin–orbit coupling. HSE06 places f bands only roughly, so these results would be unreliable if the narrow f bands of La lay near a band edge, which this calculation doesn't tell.", "Within 0.3 eV of their top, the valence bands have maxima at a point near k = (0.01, 0.36, 0.99) (4 valleys), at the zone-boundary point k = (0, 0, 1) (one valley, shared by 2 bands), at a point near k = (0.25, 0.1, 0.99) (4 valleys, 0.27 eV lower) and at a point near k = (0.32, 0.01, 0) (4 valleys, 0.29 eV lower). Here k is in the reciprocal axes of the conventional cell. Near the conduction band's bottom the fit misses one of HSE06's own levels by 27 meV. Valleys with a barrier of under 15 meV between them count as one.", "The highest power factor is sought among the dopings of 10¹⁷ to 10²¹ per cm³ that give the coefficient the carriers' own sign, and leave the Fermi level within 0.5 eV of the gap. At 300, 600 and 900 K it is still rising at one of those limits."], "on_the_method": {"known_error": "In our only tests with gaps over 1 eV in r²SCAN, on three oxides and TiCoSb, whose gaps reach 2.2 eV, it fell short of all 14 measured coefficients, typically by a third."}}, "run_times": {"this_property": ["r²SCAN+SOC single point with band energies, 7 runs (12 atoms, 75 k-points): from 6 s (bands at 8 k-points) to 23 s (bands at 87 k-points) on 16 vCPUs (AMD EPYC), summing to 91 s.", "Gaussian-process model of a hybrid's correction to the bands, 3 runs: 1 to 3 s each on 4 vCPUs (AMD EPYC), summing to 6 s.", "HSE06+SOC single point with band energies, 2 runs (12 atoms, 3×3×3 k-mesh, light settings): 75 s (bands at 15 k-points) and 93 s (bands at 19 k-points) on 16 vCPUs (AMD EPYC).", "BoltzTraP2, band interpolation and Boltzmann transport (12 atoms, 15 bands, 225 irreducible k-points): 6 s on 4 vCPUs (AMD EPYC).", "BoltzTraP2, band interpolation and search for valleys (12 atoms, 15 bands, 225 irreducible k-points): 3 s on 4 vCPUs (AMD EPYC).", "Together these used 70 vCPU-minutes."]}}